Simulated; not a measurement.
{"formula": "YPSe2S2", "space_group": "P-1", "property": "Seebeck coefficient against doping and temperature", "of": {"carriers": "electrons"}, "method": {"name": "Boltzmann equation at a constant relaxation time, on r²SCAN's bands with spin–orbit coupling and without rVV10", "program": "The DFT code and BoltzTraP2 26.3.1", "known_error": "In our only tests with gaps over 1 eV in r²SCAN, on three oxides and TiCoSb, whose gaps reach 2.2 eV, it fell short of all 14 measured coefficients, typically by a third."}, "notes": ["BoltzTraP2 interpolated the bands from 440 k-points that symmetry leaves distinct, and misses further points near the edges by about 1 meV.", "Each mass is that of one parabolic band with as many electrons and the same conductivity or Seebeck coefficient.", "The values without an axis are for grains of all orientations side by side. In so low a symmetry the axes are the conductivity's principal ones, which are found anew at each doping and temperature.", "While one sign of carrier conducts, the coefficient depends on how the relaxation time changes with energy, and not on its length. The second set of values has scattering in proportion to the density of states, which in doped crystals missed measurements by more, nearly always falling short, and sometimes had the wrong sign.", "The highest power factor is sought among the dopings of 10¹⁷ to 10²¹ per cm³ that give the coefficient the carriers' own sign, and leave the Fermi level within 0.5 eV of the gap.", "Doping only moves the Fermi level in the static crystal's bands, which is crude at 10²¹ per cm³. Phonon drag and polarons are left out, and whether the crystal can be so doped or so heated isn't calculated.", "The remaining notes are on the crystal's structure and ground state.", "The gap in r²SCAN+rVV10 is typically 20 to 30% too narrow, by our tests."], "caution": "Some of these results are doubtful; see the notes after them.", "structure": {"cell": {"a": 6.529, "b": 6.708, "c": 7.061, "alpha": 87.33, "beta": 88.65, "gamma": 82.36}, "sites": [["Y", "2i", 0.2104, 0.2001, 0.0619], ["P", "2i", 0.3, 0.7634, 0.7973], ["Se", "2i", 0.1113, 0.5172, 0.7576], ["Se", "2i", 0.4324, 0.26, 0.3892], ["S", "2i", 0.0848, 0.0139, 0.7453], ["S", "2i", 0.3862, 0.7753, 0.0767]], "relaxed_in": "r²SCAN+rVV10", "starting_structure": "a calculated one from the Open Quantum Materials Database"}, "values": {"net_doping_per_cm3": [1e+18, 1e+19, 1e+20, 1e+21], "seebeck_coefficient_microvolt_per_K": {"300 K": [-556, -359, -174, -47], "600 K": [-645, -447, -253, -87], "900 K": [-694, -496, -300, -120]}, "seebeck_coefficient_with_scattering_by_density_of_states_microvolt_per_K": {"300 K": [-494, -299, -124, -28], "600 K": [-593, -395, -205, -67], "900 K": [-651, -453, -260, -100]}, "seebeck_coefficient_by_axis_microvolt_per_K": {"best conducting": {"300 K": [-562, -366, -182, -56], "600 K": [-660, -462, -268, -100], "900 K": [-710, -512, -316, -132]}, "second": {"300 K": [-553, -356, -168, -23], "600 K": [-626, -428, -231, -55], "900 K": [-666, -467, -270, -89]}, "third": {"300 K": [-530, -332, -146, -41], "600 K": [-615, -417, -224, -72], "900 K": [-666, -468, -273, -97]}}, "conductivity_over_relaxation_time_1e18_per_ohm_m_s": {"300 K": [0.03, 0.3, 2.8, 20], "600 K": [0.025, 0.25, 2.4, 19], "900 K": [0.022, 0.22, 2.1, 18]}, "conductivity_over_relaxation_time_by_axis_1e18_per_ohm_m_s": {"best conducting": {"300 K": [0.049, 0.49, 4.7, 41], "600 K": [0.044, 0.44, 4.3, 40], "900 K": [0.042, 0.41, 4.1, 39]}, "second": {"300 K": [0.033, 0.33, 3.1, 16], "600 K": [0.025, 0.25, 2.4, 14], "900 K": [0.02, 0.2, 1.9, 13]}, "third": {"300 K": [0.0077, 0.075, 0.64, 2.8], "600 K": [0.005, 0.05, 0.46, 2.8], "900 K": [0.0038, 0.038, 0.36, 2.6]}}, "undoped_seebeck_coefficient_microvolt_per_K": {"900 K": -402}, "undoped_seebeck_coefficient_with_scattering_by_density_of_states_microvolt_per_K": {"900 K": -694}, "undoped_seebeck_coefficient_by_axis_microvolt_per_K": {"best conducting": {"900 K": -525}, "second": {"900 K": -461}, "third": {"900 K": 370}}, "undoped_conductivity_over_relaxation_time_1e18_per_ohm_m_s": {"900 K": 0.00025}, "undoped_conductivity_over_relaxation_time_by_axis_1e18_per_ohm_m_s": {"best conducting": {"900 K": 0.00044}, "second": {"900 K": 0.00021}, "third": {"900 K": 8.6e-05}}, "undoped_carriers_of_each_sign_per_cm3": {"900 K": 7800000000000000.0}, "fermi_level_above_the_conduction_band_bottom_eV": {"300 K": [-0.1, -0.04, 0.03, 0.18], "600 K": [-0.27, -0.15, -0.02, 0.17], "900 K": [-0.45, -0.27, -0.09, 0.16]}, "conductivity_mass_in_electron_masses": {"300 K": [0.94, 0.95, 1.0, 1.4], "600 K": [1.1, 1.1, 1.2, 1.5], "900 K": [1.3, 1.3, 1.3, 1.6]}, "seebeck_mass_in_electron_masses": {"300 K": [1.6, 1.6, 1.6, 1.6], "600 K": [1.6, 1.6, 1.6, 1.5], "900 K": [1.6, 1.6, 1.6, 1.5]}, "highest_power_factor_over_relaxation_time_1e10_W_per_m_K2_s": {"300 K": 8.7, "600 K": 19, "900 K": 28}, "doping_at_that_power_factor_per_cm3": {"300 K": 1e+20, "600 K": 3e+20, "900 K": 5e+20}, "seebeck_coefficient_at_that_power_factor_microvolt_per_K": {"300 K": -150, "600 K": -161, "900 K": -167}, "gap_of_these_bands_eV": 1.72}, "ground_state": {"method": "r²SCAN+rVV10", "program": "dft", "energy_above_hull_meV_per_atom": 13, "magnetic_order": "none"}, "notes_on_the_results": {"notes": ["The bands have a gap of 1.72 eV, against a gap of 1.72 eV without spin–orbit coupling.", "Within 0.3 eV of their bottom, the conduction bands have minima at a point near k = (0.1, 0.02, 0.28) (2 valleys). Here k is in the reciprocal axes of the conventional cell. Valleys with a barrier of under 15 meV between them count as one.", "The undoped values hang on the gap, and the coefficient above all on the assumption that electrons and holes have the same relaxation time. At 900 K they hold only for a perfect crystal, since a real one's defects can outnumber so few carriers. At 900 K the coefficient can be tens of μV/K off, since the sums count no state over 18 kT from the Fermi level. At 300 and 600 K the gap is too wide for the sums to give them.", "The remaining notes are on the crystal's structure and ground state.", "Another structure of this formula, one from OQMD in space group P-1 too but with its atoms arranged differently, lies 8 meV per atom below the crystal."]}, "run_times": {"this_property": ["r²SCAN single point (12 atoms, 36 k-points): 7 s on 4 vCPUs (AMD EPYC).", "r²SCAN single point (12 atoms, 144 k-points): 14 s on 16 vCPUs (AMD EPYC).", "r²SCAN single point with band energies, 3 runs (12 atoms, 36 k-points): from 8 s (bands at 45 k-points) to 10 s (bands at 132 k-points) on 16 vCPUs (AMD EPYC), summing to 27 s.", "r²SCAN+SOC single point with band energies, 3 runs (12 atoms, 36 k-points): from 47 s (bands at 117 k-points) to 3.8 min (bands at 289 k-points) on 16 vCPUs (Intel Xeon), summing to 5.4 min.", "BoltzTraP2, band interpolation and Boltzmann transport (12 atoms, 10 bands, 440 irreducible k-points): 6 s on 4 vCPUs (AMD EPYC).", "BoltzTraP2, band interpolation and search for valleys (12 atoms, 10 bands, 440 irreducible k-points): 4 s on 4 vCPUs (AMD EPYC).", "Together these used 98 vCPU-minutes."]}}